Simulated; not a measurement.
{"material": "amorphous Al₀.₆Er₀.₄O₁.₅ on Si", "family": "amorphous insulators on silicon, germanium and other cubic channels", "design": {"channel": "Si", "host": "Al", "guest": "Er", "share": 0.4, "nitrogen": 0}, "what": "one periodic stack of amorphous Al₀.₆Er₀.₄O₁.₅ and Si(001), with two interfaces", "formula": "Al30Er20O91Si88", "method": "A stack is periodic, with two abrupt interfaces on Si(001), and has no native oxide, interlayer, hydrogen or fixed charge. The insulator has just enough extra anions to take the electrons of the faces' cut bonds. The insulator was melted and quenched between the faces by the learned potential PET-MAD, with every mass set to 25 u, under restraints that keep the channel whole, its back bonds free of anions, the anions apart and the film unpolarised. Then r²SCAN relaxed it for up to about eight steps at one k-point, with the channel's inner planes held, and lined up the two sides by the potentials at their atoms. The insulator's edges are medians over 6 cells of the glass alone, which PET-MAD quenched and r²SCAN relaxed. They are from PBE0 with 1/ε∞ of exact exchange, in one snapshot of PET-MAD's zero-point and 300 K vibrations. The channel's edges are HSE06's at r²SCAN's lattice, with the valence edge raised as spin–orbit coupling raises r²SCAN's. The code is our DFT code, but for the channel's lattice and spin–orbit shift and the glass's ε∞, which are VASP's.", "check_against_measurements": {"summary": "This method failed its check, against internal photoemission from one group on 12 channels and photoemission from seven groups on silicon. Between channels, a change in the insulator's conduction edge over the channel's valence edge was 0.68 eV off (root mean square), where 0.5 was allowed and predicting no change gives 0.70. A change of insulator was 0.69 eV off for electrons, against 0.64, and 0.87 for holes, against 0.92. Without silica, both were about twice as far off as predicting no change. Against internal photoemission, the conduction edges of insulators other than silica lay 0.5 eV too low on silicon, on average, and 0.5 eV too high on germanium. Barriers for holes were 0.7 eV too high on average, and Al₂O₃'s and HfO₂'s on silicon 0.9 to 2.3 eV too high. Nine of the alloy channels weren't compared, SiGe among them. The channel's gap, which the barrier for electrons subtracts, is unchecked, as are the density, the permittivity and the bonds.", "properties": {}}, "known_limit": "Where our DFT code holds a lanthanide's 4f shell in the core, it uses pslibrary's PAW files with an added f projector. That projector was set by agreement with VASP, so a repeat in VASP isn't wholly independent.", "caveats": ["The potential feels no long-range field, and it sets where the ions near the interface end up, and so the interface's dipole. Melting eight pairs again in r²SCAN moved their mean barriers by up to 0.7 eV, and the standard errors leave that out.", "A stack has a gap if r²SCAN gives it over 0.3 eV at its one k-point. The others are averaged in, and the mean is unsound if they are the majority.", "The learned potential treated Er as Y. DFT has Er with its 4f shell in the core, so the edges leave out any 4f levels.", "By our own rule, a cell is partly crystallised if its cations' strongest Bragg peak is over half a perfect crystal's. Glassy ones have 0.15 to 0.4 of it, and some lie between.", "The hybrid's gaps of these glasses can miss those of real films by about 2 eV either way. Silica's is 9.9 eV against a measured 8.9 (Afanas'ev and Stesmans, 2000)."], "why_null": "On silicon, melts by this potential put the conduction edges of Al₂O₃, AlN and ZrO₂ 0.9 to 1.7 eV below those from internal photoemission, so such melts' barriers are left null where the cations are mostly Al or mostly Zr.", "against_photoemission": "This very pair wasn't compared. In the check's Al₂O₃ on Si, the insulator's conduction edge over the channel's valence edge is 1.37 eV below the median of 4 series of measurements (whose values span 0.6 eV), and the barrier for holes is 1.87 eV above the median of 6 series of measurements (whose values span 1.0 eV). This design may miss by another amount.", "this_stack": {"electron_barrier_ev": null, "hole_barrier_ev": null, "r2scan_gap_at_one_k_point_ev": 1.162}, "mean_of_all_stacks": {"electron_barrier_ev": null, "hole_barrier_ev": null, "percent_with_a_gap": 90.0}, "partly_crystallised": false, "strongest_bragg_peak_of_the_cations": 0.225, "mean_atom_of_the_channel_faces": {"bonds_to_insulator_anions": 2.0, "bonds_to_insulator_cations": 0.0, "bonds_along_the_face": 0.0, "share_with_under_four_bonds": 0.0}, "largest_force_left_ev_angstrom": 0.076, "quench_ps": 14.1, "structure_from_learned_potential": {"lattice_angstrom": [[10.88, 0.0, 0.0], [0.0, 10.88, 0.0], [0.0, 0.0, 31.013]], "sites_fractional": [["Si", 0.0151, 0.0291, 0.4454], ["Si", 0.2253, 0.2377, 0.4397], ["Si", 0.9632, 0.4949, 0.4396], ["Si", 0.2831, 0.7669, 0.437], ["Si", 0.4864, 0.9762, 0.4405], ["Si", 0.7672, 0.2797, 0.4362], ["Si", 0.5135, 0.5127, 0.4349], ["Si", 0.71, 0.7319, 0.4429], ["Si", 0.1198, 0.3856, 0.3971], ["Si", 0.3738, 0.1254, 0.3993], ["Si", 0.1259, 0.8804, 0.4011], ["Si", 0.3765, 0.6245, 0.3915], ["Si", 0.6262, 0.3784, 0.3915], ["Si", 0.8757, 0.1269, 0.3971], ["Si", 0.6245, 0.8769, 0.3943], ["Si", 0.8633, 0.6365, 0.3965], ["Si", 0.0003, 0.2515, 0.3521], ["Si", 0.249, 0.0009, 0.3531], ["Si", 0.002, 0.7547, 0.3542], ["Si", 0.2478, 0.4997, 0.3507], ["Si", 0.498, 0.2472, 0.3521], ["Si", 0.7526, 0.0022, 0.352], ["Si", 0.5017, 0.7523, 0.3495], ["Si", 0.7517, 0.505, 0.3498], ["Si", 0.125, 0.125, 0.307], ["Si", 0.375, 0.375, 0.307], ["Si", 0.125, 0.625, 0.307], ["Si", 0.375, 0.875, 0.307], ["Si", 0.625, 0.125, 0.307], ["Si", 0.875, 0.375, 0.307], ["Si", 0.625, 0.625, 0.307], ["Si", 0.875, 0.875, 0.307], ["Si", 0.0, 0.0, 0.2631], ["Si", 0.25, 0.25, 0.2631], ["Si", 0.0, 0.5, 0.2631], ["Si", 0.25, 0.75, 0.2631], ["Si", 0.5, 0.0, 0.2631], ["Si", 0.75, 0.25, 0.2631], ["Si", 0.5, 0.5, 0.2631], ["Si", 0.75, 0.75, 0.2631], ["Si", 0.125, 0.375, 0.2193], ["Si", 0.375, 0.125, 0.2193], ["Si", 0.125, 0.875, 0.2193], ["Si", 0.375, 0.625, 0.2193], ["Si", 0.625, 0.375, 0.2193], ["Si", 0.875, 0.125, 0.2193], ["Si", 0.625, 0.875, 0.2193], ["Si", 0.875, 0.625, 0.2193], ["Si", 0.0, 0.25, 0.1754], ["Si", 0.25, 0.0, 0.1754], ["Si", 0.0, 0.75, 0.1754], ["Si", 0.25, 0.5, 0.1754], ["Si", 0.5, 0.25, 0.1754], ["Si", 0.75, 0.0, 0.1754], ["Si", 0.5, 0.75, 0.1754], ["Si", 0.75, 0.5, 0.1754], ["Si", 0.125, 0.125, 0.1316], ["Si", 0.375, 0.375, 0.1316], ["Si", 0.125, 0.625, 0.1316], ["Si", 0.375, 0.875, 0.1316], ["Si", 0.625, 0.125, 0.1316], ["Si", 0.875, 0.375, 0.1316], ["Si", 0.625, 0.625, 0.1316], ["Si", 0.875, 0.875, 0.1316], ["Si", 0.9971, 0.0035, 0.0883], ["Si", 0.2477, 0.2502, 0.0868], ["Si", 0.006, 0.497, 0.0861], ["Si", 0.2533, 0.7445, 0.0866], ["Si", 0.5008, 0.0009, 0.0885], ["Si", 0.7511, 0.2477, 0.087], ["Si", 0.5034, 0.5032, 0.0873], ["Si", 0.7467, 0.7479, 0.0863], ["Si", 0.1335, 0.375, 0.0384], ["Si", 0.3782, 0.1264, 0.0452], ["Si", 0.1218, 0.8752, 0.0476], ["Si", 0.3855, 0.6252, 0.0399], ["Si", 0.6294, 0.3779, 0.0448], ["Si", 0.874, 0.1226, 0.0412], ["Si", 0.6182, 0.8771, 0.0426], ["Si", 0.8751, 0.619, 0.0438], ["Si", 0.9825, 0.2654, 0.9978], ["Si", 0.2595, 0.9877, 0.0053], ["Si", 0.9807, 0.767, 0.0041], ["Si", 0.2945, 0.4729, 0.9962], ["Si", 0.4949, 0.2623, 0.0029], ["Si", 0.7633, 0.9755, 0.9991], ["Si", 0.4731, 0.7863, 0.9947], ["Si", 0.7736, 0.4753, 0.9988], ["Al", 0.532, 0.3872, 0.8569], ["O", 0.5395, 0.9732, 0.591], ["O", 0.183, 0.2284, 0.8022], ["O", 0.4057, 0.2649, 0.8364], ["O", 0.4021, 0.8539, 0.453], ["Er", 0.8682, 0.8524, 0.9118], ["O", 0.0128, 0.559, 0.4835], ["O", 0.7845, 0.5267, 0.5871], ["O", 0.576, 0.188, 0.969], ["O", 0.4281, 0.1522, 0.6377], ["O", 0.9879, 0.0566, 0.7879], ["Al", 0.3106, 0.8839, 0.8253], ["Al", 0.0746, 0.3212, 0.5891], ["O", 0.2161, 0.1278, 0.8773], ["O", 0.4985, 0.0401, 0.724], ["O", 0.1154, 0.1411, 0.4527], ["O", 0.8571, 0.5832, 0.7285], ["O", 0.8762, 0.3675, 0.9859], ["Al", 0.4418, 0.4279, 0.755], ["O", 0.7611, 0.0864, 0.7338], ["Al", 0.6441, 0.1342, 0.9216], ["O", 0.8524, 0.2887, 0.7904], ["O", 0.5781, 0.2512, 0.8836], ["O", 0.369, 0.7878, 0.5512], ["O", 0.7241, 0.5306, 0.9543], ["O", 0.2205, 0.9591, 0.5017], ["O", 0.2438, 0.0279, 0.6928], ["Al", 0.5455, 0.9956, 0.7753], ["O", 0.2298, 0.2661, 0.5905], ["O", 0.6137, 0.6163, 0.4513], ["Al", 0.1124, 0.9355, 0.6945], ["Er", 0.7543, 0.9524, 0.6139], ["O", 0.0739, 0.4508, 0.5554], ["O", 0.1424, 0.5737, 0.6958], ["Er", 0.5091, 0.4196, 0.5453], ["O", 0.8981, 0.4213, 0.8918], ["O", 0.9459, 0.9606, 0.5873], ["O", 0.7891, 0.1719, 0.8982], ["O", 0.4571, 0.2866, 0.7293], ["O", 0.3914, 0.3606, 0.984], ["O", 0.4188, 0.508, 0.87], ["Al", 0.2554, 0.2698, 0.8545], ["O", 0.29, 0.4589, 0.7708], ["O", 0.7429, 0.8736, 0.6792], ["O", 0.2925, 0.3872, 0.6685], ["Er", 0.955, 0.6072, 0.5566], ["Al", 0.8804, 0.6937, 0.7682], ["O", 0.1863, 0.6537, 0.8807], ["Al", 0.3614, 0.6447, 0.5754], ["O", 0.6593, 0.6037, 0.6578], ["O", 0.2581, 0.2845, 0.4889], ["O", 0.2174, 0.9866, 0.5917], ["Al", 0.917, 0.2655, 0.9021], ["O", 0.9982, 0.1696, 0.8654], ["Al", 0.132, 0.6647, 0.6476], ["O", 0.3383, 0.7405, 0.7995], ["O", 0.8582, 0.6639, 0.8878], ["Al", 0.1053, 0.0919, 0.9182], ["O", 0.3994, 0.0113, 0.8041], ["O", 0.6971, 0.2362, 0.4793], ["Al", 0.5059, 0.8683, 0.8977], ["O", 0.2364, 0.6995, 0.482], ["Al", 0.1401, 0.4117, 0.6818], ["O", 0.6153, 0.1037, 0.8096], ["Er", 0.2008, 0.1234, 0.5352], ["Er", 0.569, 0.8395, 0.5352], ["O", 0.7715, 0.3444, 0.7071], ["Al", 0.0889, 0.8906, 0.5959], ["O", 0.9879, 0.6248, 0.627], ["O", 0.1984, 0.0359, 0.9611], ["O", 0.4942, 0.5643, 0.7287], ["O", 0.1051, 0.7671, 0.5584], ["O", 0.7456, 0.6623, 0.7987], ["Al", 0.8341, 0.9528, 0.7157], ["O", 0.7527, 0.0605, 0.5462], ["Er", 0.0208, 0.5624, 0.8591], ["Al", 0.1521, 0.3744, 0.7773], ["O", 0.6106, 0.8497, 0.7751], ["O", 0.1579, 0.9402, 0.8199], ["O", 0.351, 0.8621, 0.8802], ["Er", 0.1956, 0.8124, 0.925], ["Er", 0.9249, 0.2092, 0.7308], ["O", 0.8698, 0.3817, 0.4521], ["Al", 0.6733, 0.6355, 0.602], ["O", 0.1873, 0.4018, 0.8747], ["O", 0.3423, 0.8679, 0.9859], ["Er", 0.7502, 0.4454, 0.7726], ["O", 0.5506, 0.4323, 0.7976], ["Al", 0.915, 0.0663, 0.5436], ["O", 0.711, 0.7799, 0.5824], ["Al", 0.5525, 0.1347, 0.6007], ["Er", 0.2051, 0.4834, 0.4983], ["Er", 0.5056, 0.6327, 0.8232], ["O", 0.2782, 0.6367, 0.6236], ["O", 0.4525, 0.7767, 0.6679], ["O", 0.2643, 0.5412, 0.9513], ["O", 0.331, 0.5107, 0.5482], ["Er", 0.1833, 0.6496, 0.7643], ["O", 0.5909, 0.7835, 0.8592], ["Er", 0.6197, 0.1932, 0.6976], ["Al", 0.3487, 0.2925, 0.6272], ["O", 0.045, 0.9429, 0.9062], ["Al", 0.0288, 0.8892, 0.7845], ["O", 0.8094, 0.9132, 0.8457], ["O", 0.8692, 0.8661, 0.9895], ["O", 0.5395, 0.027, 0.8923], ["O", 0.0607, 0.4939, 0.7945], ["Al", 0.5032, 0.1367, 0.8499], ["O", 0.5236, 0.7829, 0.9457], ["O", 0.1046, 0.3173, 0.7268], ["O", 0.6566, 0.4956, 0.8637], ["O", 0.8756, 0.8524, 0.7572], ["O", 0.547, 0.0137, 0.4885], ["Al", 0.6388, 0.13, 0.514], ["O", 0.9604, 0.0108, 0.4934], ["O", 0.4762, 0.3872, 0.6148], ["Er", 0.4387, 0.5488, 0.6589], ["O", 0.6822, 0.1394, 0.6342], ["O", 0.7252, 0.9966, 0.9488], ["O", 0.972, 0.0173, 0.6947], ["Al", 0.2763, 0.5238, 0.8954], ["Al", 0.7083, 0.812, 0.8207], ["O", 0.1223, 0.84, 0.7396], ["O", 0.0123, 0.7234, 0.8022], ["O", 0.7229, 0.7895, 0.4902], ["Al", 0.7715, 0.5291, 0.9005], ["Er", 0.3672, 0.9457, 0.6387], ["O", 0.0165, 0.2144, 0.9472], ["O", 0.5237, 0.6141, 0.5809], ["Er", 0.8492, 0.5025, 0.6607], ["O", 0.0122, 0.1921, 0.5584], ["O", 0.5444, 0.2134, 0.5509], ["Al", 0.1033, 0.0973, 0.829], ["Er", 0.604, 0.7491, 0.7075], ["O", 0.4511, 0.4526, 0.4769], ["O", 0.0256, 0.3663, 0.6432], ["Er", 0.8137, 0.1154, 0.8273], ["Al", 0.2274, 0.8168, 0.5236], ["O", 0.0333, 0.7321, 0.9571], ["Er", 0.329, 0.1353, 0.743], ["O", 0.122, 0.8312, 0.6497]]}, "structure_after_r2scan": {"lattice_angstrom": [[10.88, 0.0, 0.0], [0.0, 10.88, 0.0], [0.0, 0.0, 31.013]], "sites_fractional": [["Si", 0.0157, 0.0274, 0.4456], ["Si", 0.2227, 0.2386, 0.4404], ["Si", 0.9619, 0.4936, 0.44], ["Si", 0.282, 0.7645, 0.4372], ["Si", 0.4829, 0.9755, 0.4403], ["Si", 0.7672, 0.2778, 0.4357], ["Si", 0.5145, 0.5106, 0.4352], ["Si", 0.7063, 0.7337, 0.4424], ["Si", 0.1185, 0.3858, 0.3974], ["Si", 0.3713, 0.1265, 0.4], ["Si", 0.1256, 0.879, 0.4017], ["Si", 0.3761, 0.6221, 0.3921], ["Si", 0.6257, 0.3767, 0.3916], ["Si", 0.8758, 0.1249, 0.3974], ["Si", 0.6221, 0.878, 0.394], ["Si", 0.8627, 0.6369, 0.3975], ["Si", 0.9997, 0.2504, 0.3521], ["Si", 0.2482, 0.0002, 0.3533], ["Si", 0.0013, 0.7538, 0.3541], ["Si", 0.2474, 0.4991, 0.3506], ["Si", 0.4974, 0.2466, 0.352], ["Si", 0.7521, 0.0016, 0.3516], ["Si", 0.5004, 0.7512, 0.3496], ["Si", 0.7513, 0.5049, 0.3501], ["Si", 0.125, 0.125, 0.307], ["Si", 0.375, 0.375, 0.307], ["Si", 0.125, 0.625, 0.307], ["Si", 0.375, 0.875, 0.307], ["Si", 0.625, 0.125, 0.307], ["Si", 0.875, 0.375, 0.307], ["Si", 0.625, 0.625, 0.307], ["Si", 0.875, 0.875, 0.307], ["Si", 0.0, 0.0, 0.2631], ["Si", 0.25, 0.25, 0.2631], ["Si", 0.0, 0.5, 0.2631], ["Si", 0.25, 0.75, 0.2631], ["Si", 0.5, 0.0, 0.2631], ["Si", 0.75, 0.25, 0.2631], ["Si", 0.5, 0.5, 0.2631], ["Si", 0.75, 0.75, 0.2631], ["Si", 0.125, 0.375, 0.2193], ["Si", 0.375, 0.125, 0.2193], ["Si", 0.125, 0.875, 0.2193], ["Si", 0.375, 0.625, 0.2193], ["Si", 0.625, 0.375, 0.2193], ["Si", 0.875, 0.125, 0.2193], ["Si", 0.625, 0.875, 0.2193], ["Si", 0.875, 0.625, 0.2193], ["Si", 0.0, 0.25, 0.1754], ["Si", 0.25, 0.0, 0.1754], ["Si", 0.0, 0.75, 0.1754], ["Si", 0.25, 0.5, 0.1754], ["Si", 0.5, 0.25, 0.1754], ["Si", 0.75, 0.0, 0.1754], ["Si", 0.5, 0.75, 0.1754], ["Si", 0.75, 0.5, 0.1754], ["Si", 0.125, 0.125, 0.1316], ["Si", 0.375, 0.375, 0.1316], ["Si", 0.125, 0.625, 0.1316], ["Si", 0.375, 0.875, 0.1316], ["Si", 0.625, 0.125, 0.1316], ["Si", 0.875, 0.375, 0.1316], ["Si", 0.625, 0.625, 0.1316], ["Si", 0.875, 0.875, 0.1316], ["Si", 0.9983, 0.0015, 0.0881], ["Si", 0.2488, 0.2486, 0.0863], ["Si", 0.0066, 0.4957, 0.0856], ["Si", 0.2542, 0.7435, 0.0864], ["Si", 0.5015, 0.9996, 0.0881], ["Si", 0.7524, 0.2465, 0.0868], ["Si", 0.5049, 0.5015, 0.0871], ["Si", 0.7477, 0.7468, 0.0858], ["Si", 0.1346, 0.3733, 0.0372], ["Si", 0.3778, 0.1227, 0.0442], ["Si", 0.1223, 0.8728, 0.0468], ["Si", 0.3857, 0.6228, 0.0394], ["Si", 0.6304, 0.3755, 0.0441], ["Si", 0.8747, 0.1193, 0.0406], ["Si", 0.6192, 0.8761, 0.0416], ["Si", 0.8751, 0.6166, 0.0426], ["Si", 0.9827, 0.2619, 0.9973], ["Si", 0.2593, 0.9833, 0.0039], ["Si", 0.9827, 0.7638, 0.0031], ["Si", 0.298, 0.4693, 0.995], ["Si", 0.4969, 0.2578, 0.0025], ["Si", 0.7661, 0.9724, 0.9974], ["Si", 0.4735, 0.7831, 0.9944], ["Si", 0.7742, 0.4714, 0.9973], ["Al", 0.5345, 0.38, 0.8541], ["O", 0.5342, 0.9738, 0.5899], ["O", 0.181, 0.2222, 0.8007], ["O", 0.4079, 0.2562, 0.8307], ["O", 0.4013, 0.8514, 0.4531], ["Er", 0.8739, 0.8453, 0.911], ["O", 0.0099, 0.5555, 0.4847], ["O", 0.7879, 0.5314, 0.5881], ["O", 0.5782, 0.1836, 0.9684], ["O", 0.4198, 0.1449, 0.6371], ["O", 0.987, 0.0483, 0.7886], ["Al", 0.3141, 0.8757, 0.8248], ["Al", 0.0713, 0.3161, 0.5895], ["O", 0.2183, 0.1236, 0.8756], ["O", 0.5046, 0.0372, 0.725], ["O", 0.1142, 0.1408, 0.4543], ["O", 0.859, 0.5728, 0.728], ["O", 0.8762, 0.3628, 0.9844], ["Al", 0.4401, 0.4237, 0.7521], ["O", 0.7623, 0.0792, 0.7329], ["Al", 0.6429, 0.1302, 0.9203], ["O", 0.8512, 0.279, 0.7908], ["O", 0.5668, 0.2441, 0.8834], ["O", 0.3694, 0.7842, 0.5509], ["O", 0.7255, 0.5229, 0.9519], ["O", 0.2198, 0.9574, 0.5021], ["O", 0.2495, 0.0231, 0.694], ["Al", 0.5539, 0.9876, 0.7754], ["O", 0.226, 0.2602, 0.59], ["O", 0.6144, 0.6151, 0.4503], ["Al", 0.1166, 0.932, 0.6953], ["Er", 0.7448, 0.9493, 0.6132], ["O", 0.0721, 0.4461, 0.556], ["O", 0.1411, 0.5722, 0.6968], ["Er", 0.4974, 0.4149, 0.546], ["O", 0.9059, 0.4174, 0.8902], ["O", 0.9384, 0.954, 0.5878], ["O", 0.7848, 0.1751, 0.8952], ["O", 0.4588, 0.2812, 0.727], ["O", 0.3942, 0.3564, 0.9831], ["O", 0.423, 0.5037, 0.8671], ["Al", 0.2599, 0.2641, 0.8518], ["O", 0.2881, 0.4525, 0.769], ["O", 0.7422, 0.8694, 0.6778], ["O", 0.2878, 0.385, 0.6681], ["Er", 0.958, 0.6021, 0.5584], ["Al", 0.8837, 0.6855, 0.767], ["O", 0.1871, 0.6493, 0.8801], ["Al", 0.3598, 0.6424, 0.5759], ["O", 0.6587, 0.6007, 0.658], ["O", 0.2538, 0.2859, 0.49], ["O", 0.2118, 0.9853, 0.5905], ["Al", 0.9179, 0.261, 0.9012], ["O", 0.9989, 0.1574, 0.8662], ["Al", 0.1326, 0.6631, 0.6487], ["O", 0.3412, 0.732, 0.7988], ["O", 0.8606, 0.6589, 0.8864], ["Al", 0.1048, 0.0863, 0.9163], ["O", 0.4069, 0.0031, 0.8047], ["O", 0.6975, 0.2311, 0.4784], ["Al", 0.5075, 0.8595, 0.8969], ["O", 0.2343, 0.6969, 0.4821], ["Al", 0.1357, 0.4103, 0.6821], ["O", 0.6213, 0.0967, 0.8096], ["Er", 0.1922, 0.1216, 0.5345], ["Er", 0.5637, 0.8445, 0.5342], ["O", 0.7723, 0.3372, 0.7081], ["Al", 0.0844, 0.8882, 0.5962], ["O", 0.9888, 0.6222, 0.6279], ["O", 0.1987, 0.0292, 0.959], ["O", 0.4865, 0.5619, 0.7252], ["O", 0.1038, 0.7634, 0.559], ["O", 0.7506, 0.653, 0.7985], ["Al", 0.8361, 0.9459, 0.7145], ["O", 0.7478, 0.0567, 0.5463], ["Er", 0.0237, 0.5599, 0.8583], ["Al", 0.1495, 0.3694, 0.7765], ["O", 0.6157, 0.8401, 0.7741], ["O", 0.1629, 0.9347, 0.8181], ["O", 0.3519, 0.854, 0.8798], ["Er", 0.1969, 0.8082, 0.9243], ["Er", 0.9222, 0.203, 0.7318], ["O", 0.8686, 0.3801, 0.4523], ["Al", 0.6701, 0.6337, 0.6019], ["O", 0.1932, 0.397, 0.872], ["O", 0.3417, 0.8628, 0.9843], ["Er", 0.7539, 0.4389, 0.773], ["O", 0.5521, 0.4314, 0.7941], ["Al", 0.9102, 0.0605, 0.544], ["O", 0.6962, 0.7804, 0.5824], ["Al", 0.5464, 0.1347, 0.601], ["Er", 0.1978, 0.4809, 0.4999], ["Er", 0.5061, 0.6255, 0.8205], ["O", 0.2782, 0.6327, 0.6245], ["O", 0.4545, 0.7811, 0.6648], ["O", 0.271, 0.5359, 0.9494], ["O", 0.3249, 0.5097, 0.5484], ["Er", 0.184, 0.6432, 0.7643], ["O", 0.5894, 0.7718, 0.8578], ["Er", 0.6242, 0.1882, 0.6987], ["Al", 0.3424, 0.2862, 0.628], ["O", 0.0486, 0.9344, 0.904], ["Al", 0.031, 0.8818, 0.7839], ["O", 0.8101, 0.9055, 0.8459], ["O", 0.871, 0.8617, 0.9873], ["O", 0.5424, 0.0181, 0.8909], ["O", 0.0611, 0.4906, 0.7945], ["Al", 0.5019, 0.1266, 0.8482], ["O", 0.5265, 0.7784, 0.9456], ["O", 0.0942, 0.317, 0.7265], ["O", 0.6652, 0.4807, 0.8602], ["O", 0.8793, 0.844, 0.7556], ["O", 0.543, 0.0134, 0.4884], ["Al", 0.6358, 0.1295, 0.5139], ["O", 0.9606, 0.0073, 0.4938], ["O", 0.472, 0.3773, 0.6153], ["Er", 0.4384, 0.5413, 0.6569], ["O", 0.6751, 0.1339, 0.6351], ["O", 0.732, 0.995, 0.9466], ["O", 0.9759, 0.0138, 0.696], ["Al", 0.2799, 0.5197, 0.8934], ["Al", 0.7114, 0.8012, 0.8209], ["O", 0.1259, 0.8319, 0.7393], ["O", 0.0153, 0.7169, 0.8017], ["O", 0.7125, 0.7923, 0.4899], ["Al", 0.7757, 0.5215, 0.8983], ["Er", 0.3624, 0.9453, 0.6367], ["O", 0.0158, 0.2086, 0.9466], ["O", 0.5192, 0.6005, 0.5832], ["Er", 0.8487, 0.501, 0.6609], ["O", 0.0077, 0.1869, 0.5589], ["O", 0.5419, 0.2125, 0.5509], ["Al", 0.1053, 0.09, 0.8284], ["Er", 0.5997, 0.7465, 0.7048], ["O", 0.4573, 0.4502, 0.4782], ["O", 0.0221, 0.366, 0.6428], ["Er", 0.8166, 0.1068, 0.828], ["Al", 0.2259, 0.8145, 0.5239], ["O", 0.0359, 0.7288, 0.9558], ["Er", 0.3392, 0.1281, 0.7433], ["O", 0.1238, 0.8297, 0.6496]]}, "definitions": "The barrier for holes is the channel's valence edge less the insulator's, and that for electrons is the insulator's conduction edge less the channel's. By our own rule, the glass's valence edge passes over one filled level for every 20 anions, which in oxides usually puts it 0.2 to 0.7 eV under the highest, and with nitrogen can put it further. Its conduction edge passes over up to as many empty levels that are spread over fewer than ten atoms.", "run_times": ["r²SCAN and HSE06 on the channel's crystal in our DFT code (8 atoms): 26 s on 16 vCPUs (Intel Xeon).", "melt, quench and vibrations of the glass with PET-MAD, 6 runs (110 atoms): 2,093 to 2,158 s each on 4 vCPUs (AMD EPYC).", "r²SCAN relaxation of the glass in our DFT code, 6 runs (110 atoms): 193 to 524 s each on 16 vCPUs (AMD EPYC, Intel Xeon).", "levels of the glass in our DFT code, once with HSE06 and twice with dielectric-dependent PBE0, 6 runs (110 atoms): 209 to 415 s each on 16 vCPUs (AMD EPYC, Intel Xeon).", "melt and quench of the insulator on the channel with PET-MAD, 10 runs (229 atoms): 560 to 1,399 s each on 16 vCPUs (AMD EPYC, Intel Xeon).", "r²SCAN relaxation of the stack in our DFT code, 10 runs (229 atoms): 101 to 388 s each on 16 vCPUs (AMD EPYC, Intel Xeon)."]}